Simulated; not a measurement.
{"material": "amorphous Al₆₇Si₂₈Ca₅ oxide", "family": "silicate glasses and oxynitrides", "design": {"base": "Al", "second": "Ca", "second_percent": 5, "third": "Si", "third_percent": 28, "fourth": null, "fourth_percent": 0, "nitrogen": 0}, "nominal_atomic_percent": {"Al": 25.62, "Ca": 1.91, "O": 61.76, "Si": 10.71}, "method": "One cell of this glass, which learned potentials quenched from the melt and DFT then relaxed. One cell's values scatter about the glass's. Springs kept the hot anions from pairing. So fast a quench leaves more disorder than a real glass has, and the composition may really crystallise or unmix. VASP then calculated the cells in r²SCAN+rVV10 at one k-point, without spin. A cell counts as relaxed if no force is over 0.15 eV/Å. A learned potential proposes how the ions follow a strain or a field, and directions in which it slides are pinned. That can leave one cell's modulus a fifth too high. The moduli are Voigt's averages, an upper bound. Neighbours are counted within 1.32 times the cation's usual distance to its three nearest anions, and their means are over the cations. The mean bond length averages each kind of bond's median. The formation energy is from the elements' crystals and molecules, whose runs had their own cutoff and k-meshes, with no correction. The electrons' responses are plain r²SCAN's. The spectrum is of independent electrons on a finer mesh, with the empty bands raised by HSE06's shift. Tauc's line is fitted where α is 30,000 to 200,000 per cm, and no gap is given where it ends well below the cells' lowest transitions. The index is at 633 nm, from ε∞ in a finite field, with that spectrum's dispersion.", "check_against_measurements": {"summary": "Against measurements on dense films and bulk glasses of oxides and oxynitrides, this method's mean error, and its root-mean-square error in a change, were: density 1% low and 5% (45 cases); Young's modulus 18% low and 21% (29 cases); index 1% high and 3% (34 cases); dielectric constant κ 3% low and 37% (76 cases); Tauc gap 13% low and 23% (31 cases, and 1 with no value). Over amorphous materials of all sorts, they were 1% high and 2% for 50 bond lengths, and 1% high and 13% for 53 coordination numbers. No formation energy or thermal conductivity was compared.", "properties": {"density": {"bar": "met", "least_change_taken_as_resolved": "12%"}, "Young's modulus": {"bar": "missed, with an error in a change of 21% (23% among films), against a bar of 11% and 64% for predicting no change", "least_change_taken_as_resolved": "26%"}, "refractive index": {"bar": "missed, with an error in a change of 4.1% among films, against a bar of 3.5% and 19% for predicting no change", "least_change_taken_as_resolved": "7%"}, "dielectric constant κ": {"bar": "missed, with an error in a change of 37% (45% among films), against a bar of 15% and 90% for predicting no change", "least_change_taken_as_resolved": "57%"}, "Tauc gap": {"bar": "missed, with an error in a change of 23%, against a bar of 9% and 39% for predicting no change", "least_change_taken_as_resolved": "26%"}, "mean bond length": {"bar": "missed, with an error in a change of 2.7% among films, against a bar of 2% and 22% for predicting no change", "least_change_taken_as_resolved": "4%"}, "mean coordination number": {"bar": "missed, with an error in a change of 13% (15% among films), against a bar of 10% and 69% for predicting no change", "least_change_taken_as_resolved": "17%"}}}, "atoms_in_the_cell": {"Al": 26, "Ca": 2, "O": 61, "Si": 10}, "density_g_per_cm3": 2.91, "youngs_modulus_gpa": 121.334, "mean_coordination": 4.447, "mean_bond_length_angstrom": 1.81, "formation_energy_ev_per_atom": -3.147, "bulk_modulus_gpa": 91.069, "shear_modulus_gpa": 47.472, "failures": [], "structure_from_the_learned_potential": {"cubic_cell_side_angstrom": 10.526, "positions_angstrom": {"Al": [[3.144, 8.83, 9.056], [1.857, 7.138, 4.069], [7.899, 7.747, 3.587], [1.224, 4.883, 2.558], [5.078, 2.574, 5.976], [3.895, 7.449, 6.377], [9.488, 3.661, 1.787], [8.099, 3.532, 9.584], [7.909, 7.299, 6.78], [0.965, 7.441, 7.494], [0.276, 2.369, 9.824], [9.984, 8.306, 5.465], [8.239, 3.932, 6.428], [2.07, 1.651, 5.763], [3.282, 9.894, 4.426], [5.884, 9.273, 4.999], [4.311, 3.96, 8.741], [4.824, 1.187, 2.797], [4.334, 0.901, 8.038], [2.302, 8.249, 1.646], [3.121, 1.504, 0.031], [7.577, 10.445, 2.124], [9.895, 6.093, 10.427], [6.428, 9.216, 8.132], [5.92, 5.043, 6.838], [7.572, 1.283, 7.408]], "Ca": [[0.964, 1.127, 2.48], [9.304, 9.31, 9.28]], "O": [[5.857, 5.014, 8.807], [3.645, 1.486, 6.499], [0.96, 5.528, 4.301], [0.877, 9.369, 1.458], [8.88, 9.956, 1.025], [5.923, 6.912, 0.033], [8.942, 0.922, 3.112], [7.805, 3.704, 2.175], [0.311, 3.288, 2.787], [8.582, 7.266, 5.109], [3.646, 0.957, 1.57], [2.567, 8.714, 3.379], [1.137, 0.701, 6.857], [7.597, 10.463, 8.529], [2.846, 4.788, 9.095], [6.725, 2.894, 10.381], [9.661, 7.721, 0.323], [9.372, 2.916, 0.126], [4.761, 9.649, 8.501], [5.852, 1.426, 7.212], [6.473, 1.365, 2.061], [1.735, 3.307, 5.568], [2.695, 0.292, 9.053], [7.705, 5.537, 7.031], [4.642, 7.226, 2.236], [7.243, 7.599, 8.577], [8.074, 1.218, 5.732], [6.597, 3.647, 5.835], [10.367, 5.134, 1.247], [10.512, 0.766, 9.162], [4.176, 2.264, 9.317], [6.044, 7.626, 4.301], [4.64, 2.566, 4.084], [9.555, 8.204, 3.004], [1.729, 6.678, 2.304], [1.225, 5.488, 6.913], [0.512, 3.594, 8.626], [6.328, 9.258, 1.485], [1.572, 2.138, 0.383], [8.225, 2.886, 7.945], [2.835, 7.563, 7.768], [4.938, 10.403, 3.929], [8.235, 5.398, 9.815], [4.479, 3.948, 6.991], [9.743, 4.099, 5.691], [5.226, 5.107, 3.805], [1.138, 7.831, 5.605], [4.166, 9.088, 5.773], [3.128, 8.397, 0.154], [3.514, 6.728, 4.73], [6.876, 8.905, 6.46], [1.082, 9.038, 8.489], [7.308, 6.935, 2.175], [0.575, 6.232, 9.105], [5.126, 3.471, 1.76], [9.65, 7.861, 7.244], [7.471, 9.685, 3.959], [5.356, 6.653, 6.71], [9.872, 9.972, 5.163], [2.869, 4.232, 2.756], [2.232, 0.735, 4.3]], "Si": [[8.674, 0.295, 4.566], [1.383, 4.916, 8.489], [9.901, 8.788, 1.544], [6.626, 2.92, 1.449], [4.853, 6.669, 3.748], [6.061, 7.676, 1.463], [1.187, 0.125, 8.302], [4.356, 3.914, 3.129], [6.8, 6.223, 9.42], [0.738, 4.53, 5.575]]}}, "structure_relaxed_by_dft": {"cubic_cell_side_angstrom": 10.517, "positions_angstrom": {"Al": [[3.137, 8.825, 9.047], [1.859, 7.133, 4.06], [7.88, 7.739, 3.582], [1.217, 4.885, 2.554], [5.073, 2.572, 5.968], [3.89, 7.44, 6.378], [9.481, 3.649, 1.793], [8.089, 3.53, 9.575], [7.9, 7.29, 6.774], [0.961, 7.435, 7.48], [0.272, 2.364, 9.813], [9.973, 8.294, 5.446], [8.231, 3.929, 6.421], [2.07, 1.646, 5.755], [3.281, 9.884, 4.422], [5.881, 9.272, 5.002], [4.313, 3.953, 8.742], [4.816, 1.184, 2.796], [4.336, 0.898, 8.026], [2.3, 8.243, 1.644], [3.12, 1.492, 0.029], [7.567, 10.44, 2.124], [9.888, 6.087, 10.424], [6.422, 9.21, 8.125], [5.911, 5.036, 6.831], [7.572, 1.282, 7.405]], "Ca": [[0.981, 1.138, 2.472], [9.292, 9.298, 9.274]], "O": [[5.859, 4.998, 8.803], [3.643, 1.478, 6.489], [0.964, 5.525, 4.295], [0.879, 9.372, 1.469], [8.864, 9.948, 1.02], [5.913, 6.908, 0.023], [8.933, 0.931, 3.099], [7.797, 3.696, 2.174], [0.312, 3.285, 2.798], [8.565, 7.26, 5.104], [3.633, 0.947, 1.575], [2.582, 8.701, 3.372], [1.133, 0.709, 6.855], [7.592, 10.452, 8.524], [2.851, 4.79, 9.097], [6.72, 2.879, 10.367], [9.664, 7.716, 0.326], [9.364, 2.914, 0.129], [4.754, 9.641, 8.489], [5.853, 1.42, 7.199], [6.459, 1.361, 2.06], [1.741, 3.303, 5.567], [2.691, 0.287, 9.047], [7.698, 5.531, 7.035], [4.634, 7.204, 2.232], [7.244, 7.596, 8.568], [8.083, 1.229, 5.732], [6.591, 3.645, 5.827], [10.355, 5.124, 1.252], [10.493, 0.762, 9.161], [4.174, 2.252, 9.306], [6.038, 7.632, 4.289], [4.633, 2.564, 4.077], [9.54, 8.206, 3.009], [1.715, 6.678, 2.296], [1.232, 5.487, 6.907], [0.525, 3.578, 8.608], [6.315, 9.25, 1.491], [1.574, 2.136, 0.375], [8.218, 2.888, 7.938], [2.829, 7.561, 7.762], [4.938, 10.403, 3.938], [8.233, 5.393, 9.811], [4.471, 3.943, 6.989], [9.738, 4.109, 5.693], [5.223, 5.101, 3.809], [1.138, 7.824, 5.592], [4.159, 9.072, 5.764], [3.127, 8.395, 0.157], [3.508, 6.716, 4.735], [6.872, 8.902, 6.456], [1.076, 9.028, 8.48], [7.299, 6.921, 2.169], [0.569, 6.221, 9.098], [5.119, 3.473, 1.753], [9.646, 7.85, 7.231], [7.464, 9.687, 3.955], [5.356, 6.651, 6.708], [9.865, 9.963, 5.155], [2.865, 4.241, 2.739], [2.225, 0.728, 4.295]], "Si": [[8.67, 0.302, 4.558], [1.388, 4.911, 8.484], [9.893, 8.786, 1.547], [6.617, 2.911, 1.446], [4.847, 6.663, 3.751], [6.048, 7.664, 1.458], [1.18, 0.125, 8.3], [4.349, 3.916, 3.122], [6.8, 6.217, 9.408], [0.745, 4.529, 5.57]]}}, "run_times": ["melt and quench on the learned potential PET-MAD-S 1.6 (with VASP's single points, to correct its pressure), 6 runs (99 to 102 atoms): 7,522 to 7,965 s each on 4 vCPUs (AMD EPYC).", "r²SCAN+rVV10 relaxation in VASP, 6 runs (99 to 102 atoms): 254 to 448 s each on 16 vCPUs (AMD EPYC, Intel Xeon).", "r²SCAN response to a field in VASP, 4 runs (102 atoms): 519 to 1,232 s each on 16 vCPUs (AMD EPYC, Intel Xeon).", "r²SCAN+rVV10 force constants in VASP, 4 runs (102 atoms): 653 to 787 s each on 16 vCPUs (AMD EPYC).", "r²SCAN+rVV10 elastic constants in VASP, 6 runs (99 to 102 atoms): 827 to 1,091 s each on 16 vCPUs (AMD EPYC, Intel Xeon).", "HSE06 levels in VASP, 4 runs (102 atoms): 127 to 147 s each on 16 vCPUs (AMD EPYC, Intel Xeon).", "r²SCAN optical spectrum in VASP, 4 runs (102 atoms): 484 to 588 s each on 16 vCPUs (AMD EPYC, Intel Xeon)."]}